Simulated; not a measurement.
{"formula": "Rh2InAs", "space_group": "P2_1/c", "property": "relaxed structure and formation energy", "method": {"name": "r²SCAN", "program": "dft", "known_error": "On compounds other than oxides and halides in our tests, it missed measured formation enthalpies by 0.06 eV per atom and volumes by 1.6% on average. Its competing phases and elements may have used any of our builds. Put on one zero, their energies agreed within 0.13 meV per atom in nine of ten, but about one magnetic run in fifty ended in another state."}, "notes": ["A learned potential took the relaxation's first steps, and DFT finished it. No distortion of lower symmetry was looked for, except any that an order of spins or orbitals brings, so the crystal may be unstable against one.", "The hull is built from a list of measured and predicted phases of these elements, in the same method. Most of those were relaxed by a learned potential and then loosely by DFT, which in a few left the potential's cell as it was.", "In our tests the cohesive energies of 22 transition metals missed by 0.4 eV per atom on average, and a compound carries its elements' errors in proportion.", "The states at the Fermi level are averaged over about 0.1 eV.", "A label such as Rh1 counts that element's sites, in the structure's order.", "Our list of phases has no other structure of this formula, so none was compared."], "structure": {"cell": {"a": 7.448, "b": 6.366, "c": 5.729, "beta": 89.91}, "sites": [["Rh", "4e", 0.0887, 0.212, 0.4895], ["Rh", "4e", 0.3213, 0.7165, 0.0095], ["In", "4e", 0.3887, 0.1088, 0.2142], ["As", "4e", 0.1246, 0.5566, 0.2969]], "relaxed_in": "r²SCAN", "before_relaxation": {"source": "a calculated one from the Alexandria database", "space_group": "P2_1/c", "cell": {"a": 7.474, "b": 6.437, "c": 5.782, "beta": 90.03}, "sites": [["Rh", "4e", 0.0881, 0.2092, 0.4888], ["Rh", "4e", 0.3208, 0.7128, 0.0097], ["In", "4e", 0.3887, 0.1094, 0.2116], ["As", "4e", 0.1248, 0.555, 0.3003]]}}, "values": {"formation_energy_eV_per_atom": -0.539, "energy_above_hull_meV_per_atom": 0, "cohesive_energy_eV_per_atom": 4.58, "band_gap_eV": 0.0, "states_at_fermi_level_per_eV_per_atom": 0.41, "unenhanced_sommerfeld_coefficient_mJ_per_K2_per_mol_of_atoms": 0.97, "density_g_per_cm3": 9.67, "volume_Å3_per_atom": 16.98, "magnetic_order": "none", "dimensions_of_bonding": 3, "is_polar": false, "nearest_neighbours_Å": {"Rh–As": 2.39, "Rh–In": 2.72}, "neighbours": {"Rh1": "4 As (2 at 2.47 and 2 at 2.49 Å), 2 In at 2.81 and 2.82 Å and 4 Rh (2 at 2.91, 1 at 3.01 and 1 at 3.05 Å)", "Rh2": "2 As at 2.39 and 2.43 Å (103° apart), 4 In at 2.72 to 2.80 Å and 3 Rh (2 at 2.90 and 1 at 3.05 Å)", "In": "6 Rh at 2.72 to 2.82 Å, 3 In (1 at 3.27 and 2 at 3.38 Å) and 1 As at 3.27 Å [1 more As at 3.50 Å]", "As": "6 Rh at 2.39 to 2.49 Å and 1 In at 3.27 Å [distorted AsRh₆ trigonal prism]"}, "lowest_mixture_of_other_formulas": [{"formula": "RhIn", "space_group": "Pm-3m", "share_of_atoms": 0.5, "formation_energy_eV_per_atom": -0.515, "structure_is_from": "the Materials Project"}, {"formula": "RhAs2", "space_group": "P2_1/c", "share_of_atoms": 0.25, "formation_energy_eV_per_atom": -0.568, "structure_is_from": "the Materials Project"}, {"formula": "Rh2As", "space_group": "Fm-3m", "share_of_atoms": 0.25, "formation_energy_eV_per_atom": -0.525, "structure_is_from": "the Materials Project"}], "energy_above_that_mixture_meV_per_atom": -8}, "notes_on_the_results": {"notes": ["Through its 4 As, Rh1 shares edges with 5 Rh, and corners with 10 Rh (Rh–As–Rh 83 to 148°). Through its 2 As, Rh2 shares an edge with 1 Rh, and corners with 8 Rh (Rh–As–Rh 74 to 148°). That count leaves out In.", "The formation energy is relative to fcc Rh, tetragonal In and black As (not its usual form).", "The relaxed crystal is itself among the listed phases, one from Alexandria.", "No lower state came from starting with parallel spins."]}, "run_times": {"relaxation_and_ground_state": ["The learned potential PET-MAD, first guess at the structure, which DFT may not use (16 atoms): 12 s on 4 vCPUs (AMD EPYC).", "r²SCAN single point, 4 runs (16 atoms): from 12 s (120 k-points, light settings) to 56 s (336 k-points) on 4 vCPUs, summing to 1.9 min.", "r²SCAN single point (16 atoms, 120 k-points, spin-polarised, light settings): 10 s on 16 vCPUs (AMD EPYC).", "r²SCAN relaxation (16 atoms, 150 k-points, 6 steps): 16 s on 16 vCPUs (AMD EPYC).", "r²SCAN single point with band energies (16 atoms, 160 k-points, bands at 260 k-points): 17 s on 16 vCPUs (AMD EPYC).", "Together these used 20 vCPU-minutes."]}}